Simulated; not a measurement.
{"material": "amorphous Co₆₄B₂₆Si₁₀", "nominal_atomic_percent": {"B": 26.0, "Co": 64.0, "Si": 10.0}, "how_its_cells_were_made": "The learned potential PET-OMat-S 1.0 cooled 4 melts of about 100 atoms (starting temperature 2400 to 2800 K) at 67 to 77 K/ps, with its pressure corrected to DFT's, to 45% of their starting temperature, and then to 300 K in a few ps. VASP, in r²SCAN at one k-point, with collinear spin from a ferromagnetic start, then relaxed each glass's atoms and volume at 0 K. So fast a quench leaves more disorder than a real glass has, and the composition may really crystallise or unmix.", "cell": "Number 2 of 4. One cell's values scatter about the glass's.", "atoms_in_the_cell": {"B": 26, "Co": 64, "Si": 10}, "structure": {"method": "A learned potential's quench, relaxed in r²SCAN by VASP.", "cubic_cell_side_angstrom": 9.783, "positions_angstrom": {"B": [[2.45, 1.25, 7.03], [6.67, 0.78, 1.83], [0.49, 5.93, 4.07], [2.5, 9.43, 0.03], [0.52, 4.1, 7.49], [2.91, 4.4, 5.18], [5.67, 7.92, 2.9], [9.38, 9.47, 2.37], [7.13, 5.17, 8.29], [3.99, 8.22, 2.64], [6.0, 6.94, 5.85], [8.12, 6.1, 2.18], [2.6, 3.71, 9.55], [9.24, 2.14, 0.21], [4.3, 1.07, 6.62], [0.4, 2.29, 4.79], [8.97, 6.01, 5.38], [4.69, 9.7, 5.3], [7.05, 0.8, 3.71], [7.23, 9.14, 7.94], [4.9, 2.04, 9.37], [9.54, 2.86, 3.22], [5.66, 8.91, 9.05], [4.98, 7.28, 8.81], [4.17, 4.38, 8.69], [7.01, 4.17, 0.04]], "Co": [[2.87, 9.68, 1.95], [1.14, 5.38, 5.83], [2.52, 6.09, 3.86], [1.35, 9.75, 8.17], [5.75, 1.62, 5.15], [9.48, 1.85, 6.71], [0.88, 7.78, 5.15], [4.1, 3.86, 3.5], [0.8, 4.94, 9.44], [8.01, 7.63, 6.18], [8.57, 4.7, 3.67], [3.34, 1.61, 4.77], [5.04, 0.11, 3.25], [2.84, 1.71, 0.35], [9.03, 7.79, 1.28], [3.58, 2.54, 8.0], [1.28, 0.62, 5.54], [4.88, 5.87, 7.43], [0.59, 0.37, 0.7], [3.24, 5.74, 0.05], [7.42, 8.95, 2.6], [3.05, 9.07, 6.33], [6.67, 6.44, 3.89], [6.57, 8.8, 4.72], [8.53, 3.5, 8.53], [7.5, 0.37, 6.26], [2.52, 4.84, 7.68], [1.07, 2.5, 8.66], [4.1, 8.1, 0.55], [1.38, 3.88, 3.81], [8.64, 0.89, 8.58], [0.45, 5.69, 2.01], [8.83, 7.27, 3.69], [3.85, 0.11, 8.46], [1.78, 3.02, 6.18], [8.3, 5.75, 0.15], [9.02, 9.67, 4.38], [9.02, 5.76, 7.54], [4.42, 7.8, 4.6], [6.01, 1.07, 8.02], [6.6, 7.2, 1.24], [4.57, 3.57, 0.88], [5.6, 5.58, 9.73], [1.03, 8.25, 2.8], [6.02, 2.39, 2.74], [0.91, 2.9, 1.42], [6.93, 7.19, 8.4], [8.55, 1.46, 2.09], [4.55, 3.49, 6.11], [8.09, 2.28, 4.47], [4.71, 5.51, 5.02], [6.95, 2.22, 0.35], [0.91, 7.32, 7.44], [1.1, 1.14, 3.13], [5.43, 8.52, 6.94], [5.91, 3.56, 8.27], [9.1, 3.94, 5.88], [4.6, 6.17, 2.41], [7.37, 9.36, 0.23], [6.55, 4.67, 2.01], [6.99, 5.25, 6.24], [5.07, 0.54, 0.78], [3.07, 7.61, 8.21], [1.34, 7.76, 0.08]], "Si": [[3.68, 1.92, 2.45], [2.59, 9.16, 4.12], [7.26, 2.65, 6.67], [2.61, 4.45, 1.88], [6.39, 3.95, 4.38], [2.98, 6.69, 6.12], [8.67, 3.89, 1.42], [9.52, 9.26, 6.66], [9.01, 8.0, 8.83], [2.51, 6.96, 1.78]]}}, "density": {"method": "The volume that VASP's r²SCAN gave after the learned potential's quench.", "known_error": "Against 31 measured amorphous metals it was 3% high on average, and its root-mean-square error in a change was 9%.", "g_per_cm3": 7.69}}